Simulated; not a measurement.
{"formula": "LaSiO3F", "space_group": "P-62c", "property": "dielectric response", "method": {"name": "r²SCAN perturbation theory, at 0 K", "program": "dft", "known_error": "In our tests against measurements, in r²SCAN, electronic permittivities of main-group and closed-shell compounds were typically 4% too high (65 crystals), and static ones under 20 were 4% off (85, mostly measured at room temperature)."}, "notes": ["The indices and the reflectance, at normal incidence, hold well below the gap and above the vibrations, and the polarisability is by Clausius and Mossotti's relation. A single permittivity is a mean over directions, and the single index and the reflectance follow from the mean electronic permittivity. The principal indices are listed lowest first, and the birefringence is their spread.", "Tensors have x along a and y in the plane of a and b, and a Born tensor is that of the atom at its site's listed position, with a row for each direction of the field. An element's sites are numbered in the structure's order.", "The listed frequencies are harmonic, at Γ and transverse, with each degenerate set given once. Stability away from Γ wasn't calculated.", "The static permittivity is for a cell that keeps its shape, so it leaves out any part from a piezoelectric strain.", "The remaining notes are on the crystal's structure and ground state.", "The gap in r²SCAN is typically 20 to 30% too narrow, by our tests."], "values": {"static_permittivity": 11.6, "electronic_permittivity": 3.11, "ionic_permittivity": 8.51, "refractive_index": 1.76, "principal_refractive_indices": [1.764, 1.765, 1.765], "birefringence": 0.001, "reflectance_below_the_gap": 0.076, "electronic_polarisability_Å3_per_formula_unit": 7.78, "static_permittivity_tensor": [[12.1, 0, 0], [0, 12.1, 0], [0, 0, 10.6]], "electronic_permittivity_tensor": [[3.12, 0, 0], [0, 3.12, 0], [0, 0, 3.11]], "born_charges_e": [{"site": "La", "mean": 4.15, "tensor": [[4.61, 0, 0], [0, 4.17, -0.32], [0, -0.54, 3.67]]}, {"site": "Si", "mean": 3.21, "tensor": [[3.16, -0.26, 0], [-0.17, 2.82, 0], [0, 0, 3.65]]}, {"site": "O1", "mean": -1.91, "tensor": [[-1.39, 0.35, 0], [0.29, -2.61, 0], [0, 0, -1.73]]}, {"site": "O2", "mean": -2.01, "tensor": [[-1.52, 0.09, 0.45], [0.12, -2.15, -0.35], [0.44, -0.34, -2.37]]}, {"site": "F1", "mean": -1.47, "tensor": [[-1.71, 0, 0], [0, -1.71, 0], [0, 0, -0.97]]}, {"site": "F2", "mean": -1.41, "tensor": [[-1.72, -0.06, 0], [0.06, -1.72, 0], [0, 0, -0.79]]}], "infrared_active_frequencies_cm-1": [81, 119, 124, 152, 165, 176, 184, 241, 246, 248, 263, 292, 298, 308, 335, 361, 390, 439, 458, 524, 692, 696, 912, 931, 960, 965, 1032], "permittivity_that_each_adds": [0.46, 0.04, 0.03, 2.53, 1.74, 0.03, 1.1, 0.15, 0.04, 0.26, 0.03, 0.36, 0.6, 0.09, 0.03, 0.0, 0.02, 0.25, 0.09, 0.05, 0.01, 0.15, 0.01, 0.2, 0.02, 0.02, 0.22], "other_optical_frequencies_cm-1": [60, 92, 117, 117, 128, 132, 143, 150, 181, 181, 194, 201, 204, 210, 220, 225, 251, 275, 279, 291, 297, 303, 335, 341, 347, 367, 392, 459, 460, 461, 502, 537, 546, 549, 571, 574, 893, 893, 987, 996, 1025, 1047, 1145], "highest_polar_longitudinal_frequency_cm-1": 1142}, "structure": {"cell": {"a": 7.082, "c": 10.892}, "sites": [["La", "6g", 0.3558, 0, 0], ["Si", "6h", 0.0468, 0.7751, 0.25], ["O", "6h", 0.2351, 0.0414, 0.25], ["O", "12i", 0.0772, 0.6815, 0.1232], ["F", "2a", 0, 0, 0], ["F", "4f", "1/3", "2/3", 0.5749]], "relaxed_in": "r²SCAN", "starting_structure": "a measured one from the Crystallography Open Database"}, "ground_state": {"method": "r²SCAN", "program": "dft", "energy_above_hull_meV_per_atom": 0, "magnetic_order": "none"}, "notes_on_the_results": {"notes": ["Of the 8.51 that the ions add to the mean permittivity, 2.53 comes from the vibration at 152 cm⁻¹ (kinetic energy 39% O, 37% La and 23% Si), 1.74 from that at 165 cm⁻¹ (53% O, 25% La and 15% F) and 1.10 from that at 184 cm⁻¹ (70% La, 19% O and 10% Si). The lowest vibration that adds 0.1 or more is at 81 cm⁻¹ (81% La and 11% O), and adds 0.46. The polar vibrations' mean frequency, weighted by what each adds and taken over inverse squares, is 167 cm⁻¹.", "The lowest optical vibration's kinetic energy is 88% La, and the highest one's 54% O and 46% Si."]}, "run_times": {"this_property": ["r²SCAN DFPT Γ-point phonons, permittivity and Born charges with their ground state (36 atoms, 48 k-points, further k-points of its own for the field's response): 2.5 min on 16 vCPUs (AMD EPYC)."]}}